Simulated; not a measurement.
{"formula": "Sr3Ga2NbO9", "space_group": "P-3m1", "property": "altermagnetism and spin splitting", "method": {"name": "r²SCAN", "program": "dft", "known_error": "Its classing of a given order agreed with a second analysis for all 137 antiferromagnets in our tests, so it is as sure as the calculated order and structure."}, "notes": ["These values belong to the calculated collinear order, which may well not be the real one, and another order would have others.", "The remaining notes are on the crystal's structure and ground state.", "r²SCAN can give a metal moments that are too large, or that the real one lacks, and can choose the wrong order."], "caution": "The crystal's structure or ground state is in some doubt; see the notes after the results.", "values": {"is_altermagnet": false, "largest_spin_moment_within_a_sphere_μB": 0.25}, "structure": {"cell": {"a": 5.544, "c": 6.868}, "sites": [["Sr", "1a", 0, 0, 0], ["Sr", "2d", "1/3", "2/3", 0.3224], ["Ga", "2d", "1/3", "2/3", 0.8328], ["Nb", "1b", 0, 0, 0.5], ["O", "3e", 0.5, 0, 0], ["O", "6i", 0.167, 0.833, 0.6668]], "relaxed_in": "r²SCAN", "starting_structure": "a calculated one from the Alexandria database"}, "ground_state": {"method": "r²SCAN", "program": "dft", "energy_above_hull_meV_per_atom": 57, "magnetic_order": "antiferromagnetic", "kind_of_order_is_decided_in_this_method": false}, "notes_on_the_results": {"notes": ["In the calculated order, spins are parallel out to 5.54 Å, and opposed in all of the O1–O1 pairs at 6.87 Å and in none at 7.33 Å. An element's sites are numbered as they come in the structure. The real crystal's pattern can be another.", "It isn't an altermagnet, since a translation takes one spin's atoms to the other's, which makes the two spins' bands the same at every k-point. None of the orders that were searched is one.", "The remaining notes are on the crystal's structure and ground state.", "The magnetic order is undecided, since the lowest states are too close to rank with confidence.", "The ground state's Fermi level lies about 0.2 eV below a gap of about 3.7 eV, with 2 holes between them for every 30 atoms. The crystal's carriers and moments are those of holes in its anions' p bands. A functional without exact exchange spreads such holes too far, and so can a hybrid on the same symmetric structure. A real crystal would probably trap them, on single anions or in bonds between two, and not be a magnetic metal."]}}